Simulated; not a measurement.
{"formula": "CuAs2O4", "space_group": "P4_2/mbc", "property": "electronic permittivity and Born charges", "method": {"name": "HSE06 perturbation theory, with the ions held, on the structure from r²SCAN, in its magnetic order", "program": "dft", "known_error": "In our tests of HSE06 on 15 magnetic insulators, beside four in which it gave no value or didn't finish, the electronic permittivity was typically 6% from the measured one, and no crystal's mean error was much over 10%, except in two compounds of Eu, whose values were 20 and 51% too high."}, "notes": ["The indices and the reflectance, at normal incidence, hold well below the gap and above the vibrations, and the polarisability is by Clausius and Mossotti's relation. A single permittivity is a mean over directions, and the single index and the reflectance follow from the mean electronic permittivity. The principal indices are listed lowest first, and the birefringence is their spread.", "Tensors have x along a and y in the plane of a and b, and a Born tensor is that of the atom at its site's listed position, with a row for each direction of the field. An element's sites are numbered in the structure's order.", "The structure's stability wasn't tested in HSE06.", "The remaining notes are on the crystal's structure and ground state.", "r²SCAN can choose the wrong magnetic order, or give one to a crystal that really has none."], "caution": "The crystal's structure or ground state is in some doubt; see the notes after the results.", "structure": {"cell": {"a": 8.683, "c": 5.543}, "sites": [["Cu", "4d", 0, 0.5, 0.25], ["As", "8h", 0.1587, 0.2035, 0], ["O", "8g", 0.2047, 0.7047, 0.25], ["O", "8h", 0.1222, 0.4039, 0]], "relaxed_in": "r²SCAN", "starting_structure": "a measured one from the Crystallography Open Database"}, "values": {"electronic_permittivity": 3.58, "refractive_index": 1.89, "principal_refractive_indices": [1.822, 1.822, 2.023], "birefringence": 0.201, "reflectance_below_the_gap": 0.095, "electronic_polarisability_Å3_per_formula_unit": 11.5, "electronic_permittivity_tensor": [[3.32, 0, 0], [0, 3.32, 0], [0, 0, 4.09]], "born_charges_e": [{"site": "Cu", "mean": 2.1, "tensor": [[2.03, -0.23, 0], [-0.23, 2.03, 0], [0, 0, 2.24]]}, {"site": "As", "mean": 2.76, "tensor": [[2.19, -0.74, 0], [-0.34, 2.39, 0], [0, 0, 3.7]]}, {"site": "O1", "mean": -2.04, "tensor": [[-1.41, -0.17, 0.49], [-0.17, -1.41, -0.49], [1.26, -1.26, -3.31]]}, {"site": "O2", "mean": -1.76, "tensor": [[-1.24, 0.96, 0], [0.34, -2.54, 0], [0, 0, -1.5]]}]}, "measured": ["The measured refractive index is 2.12, for visible light polarised along c (quoted by Mindat).", "The measured refractive index is 1.9, for visible light polarised in the basal plane (quoted by Mindat).", "An index that is measured with visible or near-infrared light lies above its long-wavelength limit, and the more so the nearer the light is to the gap."], "ground_state": {"method": "r²SCAN", "program": "dft", "energy_above_hull_meV_per_atom": 0, "magnetic_order": "ferromagnetic"}, "notes_on_the_results": {"notes": ["The remaining notes are on the crystal's structure and ground state.", "Without a U, the gap in r²SCAN of a compound with moments on an open d shell can be several times too narrow."]}, "run_times": {"this_property": ["HSE06 single point (28 atoms, 12 k-points, spin-polarised): 52 s on 16 vCPUs (Intel Xeon).", "HSE06 DFPT permittivity and Born charges with their ground state (28 atoms, 12 k-points, spin-polarised): 15 min on 32 vCPUs (AMD EPYC).", "Together these used 8.3 vCPU-hours."]}}